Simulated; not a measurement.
{"step": "Mo((CH3)3CN)2(HN(CH3)2)(N(CH3)2)N* → Mo((CH3)3CN)2(N(CH3)2)N* + HN(CH3)2*", "face": "β-Mo₂N(001)", "about": "Part of a network of reactions for the thermal atomic layer deposition of Mo2N on itself. The slab was cut from the crystal at rev-vdW-DF2's lattice (a = 4.244, c = 7.987 Å), and is 10.3 Å thick, with its lowest 67% of atoms held and Mo and N outermost. In rev-vdW-DF2 it had the lowest surface energy of 12 endings with the film's own formula, of 8 low-index faces that aren't polar, each in its smallest cell. In rev-vdW-DF2's tests of this slab with Cl, CO and an adatom, a finer k-mesh than the energies' moved an energy of adsorption by up to 0.03 eV (1.3%), a wider cell (where the site was the same) by 0.01 eV (0.4%), and more held layers by 0.01 eV (0.6%), where the percentages are of those energies' mean size. In rev-vdW-DF2 3.5% of the bulk crystal's phonon modes are imaginary, down to 125i cm⁻¹, so it may distort, though this slab didn't. By that functional's static energies this ending would take up more N wherever the film is stable, so a lone fragment here binds to a face that would probably be partly covered. Vibrations are taken on a rigid slab, so by the reduced mass the stretch of a bond to one of its N, other than H's, can be a quarter or more too low. The film is taken to be this form of the crystal, though it may grow in another, or be amorphous.", "method": "Plane-wave PAW DFT in our DFT code. rev-vdW-DF2 made the structures and vibrations, from starts that learned potentials proposed, and r²SCAN+rVV10, optB88-vdW and RPBE are single points on those structures. optB88-vdW is close kin to rev-vdW-DF2, so their agreement shows little, and RPBE has no dispersion, so it binds large fragments too weakly. A star marks what is adsorbed. Each fragment is alone in its cell on a clean face, where a film that grows is crowded and rough. Energies are electronic, with no zero-point energy unless they say so. The slab is Mo108N54, with its lowest 108 atoms held, in a cell of 1.62 nm² by 30 Å, with a dipole correction. Its k-mesh is 2×2 shifted for structures and 2×2 shifted for energies, which are extrapolated from a Gaussian smearing of 0.2 eV. Each energy had a search for lower electronic states. rev-vdW-DF2's also tested for a magnet, and the other methods have spin only where it found one. Wavenumbers are with the slab held still, so by the reduced mass the stretch of a bond to one of its atoms is too low, by up to about half where that atom is much the lighter. Reactants and products are each at their lowest found, and apart, from runs that aren't among those timed here. Atoms count as bonded within 1.22 times the sum of their covalent radii plus 0.1 Å, and hollows of different stacking aren't told apart.", "search": "The learned potential PET-MAD began 18 scans and 40 guesses with the bonds half made, and refined the lowest, which it also tried at 24 other places. Another learned potential climbed from 32 copies of the lowest tops. DFT tried 2 of the lowest paths, and a lower one may exist. Moves between sites and conformers are taken to be faster than the step. One calculator jumped between all these structures, which is the likely cause of any warning on its trajectory's energy.", "known_errors": ["Against 15 barriers of small molecules on Ru, Rh, Ir and NiAl, derived from measurements (three are those of functionals that match molecular beams, one of them RPBE), the mean absolute error was 0.41 eV (46% of the mean size) in rev-vdW-DF2, 0.50 (55%) in r²SCAN+rVV10, 0.35 (39%) in optB88-vdW and 0.16 (18%) in RPBE. On average rev-vdW-DF2 put the 7 from the gas 0.56 eV (77%) too low, the 5 splittings on the surface 0.29 eV (31%) too low and the 3 recombinations 0.28 eV (22%) too high. In rev-vdW-DF2, 29 differences between them of over 0.2 eV (0.87 on average) were 58% off, and 86% had the right sign. So rev-vdW-DF2 missed our pass mark (0.2 eV and 25%, with differences under 50% off and 85% right in sign). RPBE met it. Trends between faces are barely tested. No measured case had a halogen, a precursor or a large ligand, or was on Mo or a silicide.", "In all 26 whole reactions that were checked against tabulated enthalpies (of metal halides, carbonyls and RuO₄), all four methods put the way from the gaseous precursor to the film too far uphill, by a mean 1.6 to 1.9 eV a molecule (47% to 57% of the mean size). Their spread doesn't show this error, and how it's shared among the steps is unknown.", "A random 162 steps were searched again on PET-MAD alone, about three times as hard and from another seed. In rev-vdW-DF2 its top was over 0.1 eV lower (about 14% of a typical barrier) in 24, and that much higher in 11. Only 10 of the lower ones were converged saddles that lead to the products, and those were at most 0.5 eV lower.", "As a test of the program alone, VASP made r²SCAN+rVV10 single points on the same structures for 1099 steps of smaller fragments without spin. Its barriers differed from our DFT code's by a mean 0.004 eV (0.6% of their mean size), and by at most 0.03."], "outcome": "On the lowest proposed path DFT couldn't converge this step's saddle, so the barrier is only an estimate, which may be too high or too low. The top is no stationary point: DFT relaxed it with its reacting coordinates held where PET-MAD's path was highest, and with springs on any other bond within the adsorbate that was about to part. ", "reaction_energy_eV": {"rev-vdW-DF2": -1.49, "r²SCAN+rVV10": -1.49, "optB88-vdW": -1.47, "RPBE": -1.66, "range": "0.19 eV, 12% of their mean size (0.02 eV without RPBE)", "signs": "agree"}, "in_rev-vdW-DF2": {"apart": {"Mo((CH3)3CN)2(HN(CH3)2)(N(CH3)2)N*": "Mo to 4 Mo; H to 1 Mo (×2); N to 1 Mo (×4)", "Mo((CH3)3CN)2(N(CH3)2)N*": "Mo to 4 Mo; N to 1 Mo (×4)", "HN(CH3)2*": "N to 1 Mo"}, "at_the_top": {"bonds_to_the_slab_Å": {"Mo1–Mo(s)": [2.75, 2.79, 2.81, 2.89], "H3–Mo(s)": [2.13], "N15–Mo(s)": [1.98], "H23–Mo(s)": [2.14], "N29–Mo(s)": [2.05], "N44–Mo(s)": [2.15], "N49–Mo(s)": [1.75]}, "own_bonds_Å": {"C2–C6": 1.54, "C6–C7": 1.54, "C6–C11": 1.54, "Mo1–N15": 2.0, "C6–N15": 1.47, "C16–C20": 1.54, "C20–C21": 1.54, "C20–C25": 1.53, "Mo1–N29": 1.97, "C20–N29": 1.47, "C30–N34": 1.47, "N34–C36": 1.47, "Mo1–N44": 2.27, "C40–N44": 1.47, "N44–C45": 1.47, "Mo1–N49": 2.1}, "bader_charge_e": -1.72, "bader_charges_e": {"Mo1": 1.43, "C2": -0.03, "C6": 0.39, "C7": 0.02, "C11": 0.01, "N15": -1.11, "C16": 0.01, "C20": 0.38, "C21": -0.04, "C25": 0.02, "N29": -1.11, "C30": 0.33, "N34": -0.95, "C36": 0.31, "C40": 0.3, "N44": -1.08, "C45": 0.32, "N49": -1.01}, "work_function_eV": {"clean": 4.16, "with_it": 3.11}, "d_band_centre_of_the_bonded_atoms_when_clean_eV": -0.31, "largest_move_of_a_slab_atom_Å": 0.46, "wavenumbers_cm-1": "37 58 67 74 81 90 107 116 133 137 139 156 157 173 179 197 199 207 218 226 233 235 246 247 254 264 274 283 298 305 310 315 321 324 333 340 348 363 388 399 407 417 426 436 491 506 517 524 530 556 603 769 773 786 818 864 865 882 891 915 920 924 939 953 965 970 980 997 1008 1009 1011 1047 1054 1099 1102 1110 1133 1142 1160 1180 1180 1187 1191 1192 1228 1268 1269 1298 1309 1337 1343 1345 1369 1386 1397 1400 1401 1404 1407 1410 1416 1419 1421 1425 1429 1432 1434 1437 1442 1448 1451 1457 1461 1467 1480 1497 2694 2708 2726 2787 2802 2828 2867 2872 2920 2944 2946 2949 2954 2957 2959 2962 2978 2988 3003 3006 3008 3015 3018 3029 3031 3037 3041 3049 3059 3082 3430"}}, "notes": ["Whatever has over nine atoms other than H is in a wider cell than the rest. Each energy is taken against its own cell's clean slab.", "In rev-vdW-DF2, optB88-vdW, RPBE the top lies below the reactants or the products, so the barrier is only the rise to the higher of those."], "doubts": ["Some of these results are doubtful; see the notes after them."], "notes_on_the_results": {"doubts": ["Mo((CH3)3CN)2(N(CH3)2)N* had the program's warning on its electronic state: density in vacuum."]}, "run_times": ["a search for a fragment's poses with the learned potential PET-MAD (211 atoms): 6,186 s on 16 vCPUs (Intel Xeon).", "a search for a step's saddles with the learned potential PET-MAD (211 atoms): 3,534 s on 16 vCPUs (AMD EPYC).", "rev-vdW-DF2 search for a saddle and its ends in our DFT code, with the learned potential PET-MAD choosing the steps, 2 runs (211 atoms): 1,793 to 5,247 s each on 16 vCPUs (AMD EPYC, Intel Xeon).", "rev-vdW-DF2 relaxation of a slab in our DFT code (162 atoms): 446 s on 16 vCPUs (Intel Xeon).", "rev-vdW-DF2 single point on a slab in our DFT code, with a search for lower electronic states, 3 runs (162 to 211 atoms): 199 to 2,763 s each on 16 vCPUs (AMD EPYC, Intel Xeon).", "r²SCAN+rVV10 single point on a slab in our DFT code, with a search for lower electronic states, 2 runs (162 to 211 atoms): 393 to 519 s each on 16 vCPUs (AMD EPYC, Intel Xeon).", "optB88-vdW single point on a slab in our DFT code, with a search for lower electronic states, 2 runs (162 to 211 atoms): 121 to 125 s each on 16 vCPUs (AMD EPYC).", "RPBE single point on a slab in our DFT code, with a search for lower electronic states, 2 runs (162 to 211 atoms): 101 to 129 s each on 16 vCPUs (AMD EPYC, Intel Xeon).", "searches for saddles and their ends with a learned potential, and not DFT (211 atoms): 70 s on one shared H100.", "rev-vdW-DF2 force constants of an adsorbate by finite differences in our DFT code, 9 runs (211 atoms): 2,095 to 8,786 s each on 16 vCPUs (AMD EPYC, Intel Xeon)."]}